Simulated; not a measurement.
{"formula": "CaMgTe2", "space_group": "R-3m", "property": "Seebeck coefficient against doping and temperature", "of": {"carriers": "electrons"}, "method": {"name": "Boltzmann equation at a constant relaxation time, on HSE06's bands with spin–orbit coupling", "program": "The DFT code and BoltzTraP2 26.3.1", "known_error": "In our only tests with gaps over 1 eV in r²SCAN, on three oxides and TiCoSb, whose gaps reach 2.2 eV, it fell short of all 14 measured coefficients, typically by a third. Our tests had bands that were fitted to HSE06's levels at fewer k-points."}, "notes": ["Each mass is that of one parabolic band with as many electrons and the same conductivity or Seebeck coefficient.", "The values without an axis are for grains of all orientations side by side.", "While one sign of carrier conducts, the coefficient depends on how the relaxation time changes with energy, and not on its length. The second set of values has scattering in proportion to the density of states, which in doped crystals missed measurements by more, nearly always falling short, and sometimes had the wrong sign.", "Doping only moves the Fermi level in the static crystal's bands, which is crude at 10²¹ per cm³. Phonon drag and polarons are left out, and whether the crystal can be so doped or so heated isn't calculated.", "The remaining notes are on the crystal's structure and ground state.", "The gap in r²SCAN+rVV10 is typically 20 to 30% too narrow, by our tests.", "With spin–orbit coupling a gap in r²SCAN+rVV10 is usually too narrow, so it needn't be nearer the real one than the gap without."], "values": {"net_doping_per_cm3": [1e+18, 1e+19, 1e+20, 1e+21], "seebeck_coefficient_microvolt_per_K": {"300 K": [-452, -259, -104, -47], "600 K": [-564, -368, -192, -87], "900 K": [-642, -445, -259, -120]}, "seebeck_coefficient_with_scattering_by_density_of_states_microvolt_per_K": {"300 K": [-396, -204, -57, -22], "600 K": [-488, -292, -116, -36], "900 K": [-550, -353, -167, -53]}, "seebeck_coefficient_by_axis_microvolt_per_K": {"a": {"300 K": [-450, -257, -103, -50], "600 K": [-566, -370, -196, -92], "900 K": [-649, -452, -267, -126]}, "c": {"300 K": [-455, -262, -104, -42], "600 K": [-561, -365, -186, -80], "900 K": [-633, -436, -249, -110]}}, "conductivity_over_relaxation_time_1e18_per_ohm_m_s": {"300 K": [0.082, 0.81, 7.4, 63], "600 K": [0.074, 0.74, 7.1, 63], "900 K": [0.069, 0.69, 6.7, 61]}, "conductivity_over_relaxation_time_by_axis_1e18_per_ohm_m_s": {"a": {"300 K": [0.07, 0.69, 6.2, 59], "600 K": [0.063, 0.63, 6.0, 58], "900 K": [0.06, 0.6, 5.9, 57]}, "c": {"300 K": [0.11, 1.1, 9.9, 73], "600 K": [0.097, 0.96, 9.1, 72], "900 K": [0.087, 0.87, 8.4, 69]}}, "undoped_seebeck_coefficient_microvolt_per_K": {"900 K": -372}, "undoped_seebeck_coefficient_with_scattering_by_density_of_states_microvolt_per_K": {"900 K": -292}, "undoped_seebeck_coefficient_by_axis_microvolt_per_K": {"a": {"900 K": -313}, "c": {"900 K": -459}}, "undoped_conductivity_over_relaxation_time_1e18_per_ohm_m_s": {"900 K": 1.4e-05}, "undoped_conductivity_over_relaxation_time_by_axis_1e18_per_ohm_m_s": {"a": {"900 K": 1.3e-05}, "c": {"900 K": 1.7e-05}}, "undoped_carriers_of_each_sign_per_cm3": {"900 K": 130000000000000.0}, "fermi_level_above_the_conduction_band_bottom_eV": {"300 K": [-0.07, 0.0, 0.1, 0.33], "600 K": [-0.2, -0.08, 0.06, 0.32], "900 K": [-0.36, -0.18, 0.01, 0.3]}, "conductivity_mass_in_electron_masses": {"300 K": [0.34, 0.35, 0.38, 0.44], "600 K": [0.38, 0.38, 0.4, 0.45], "900 K": [0.41, 0.41, 0.42, 0.46]}, "seebeck_mass_in_electron_masses": {"300 K": [0.73, 0.73, 0.81, 1.6], "600 K": [0.86, 0.87, 0.96, 1.5], "900 K": [1.1, 1.1, 1.1, 1.5]}, "highest_power_factor_over_relaxation_time_1e10_W_per_m_K2_s": {"300 K": 14, "600 K": 48, "900 K": 87}, "doping_at_that_power_factor_per_cm3": {"300 K": 1e+21, "600 K": 1e+21, "900 K": 1e+21}, "seebeck_coefficient_at_that_power_factor_microvolt_per_K": {"300 K": -48, "600 K": -87, "900 K": -120}, "with_a_coefficient_of_at_least_100_microvolt_per_K": {"highest_power_factor_over_relaxation_time_1e10_W_per_m_K2_s": {"300 K": 8.0, "600 K": 46}, "doping_at_that_power_factor_per_cm3": {"300 K": 8e+19, "600 K": 7e+20}, "seebeck_coefficient_at_that_power_factor_microvolt_per_K": {"300 K": -113, "600 K": -101}}, "gap_of_these_bands_eV": 2.1}, "structure": {"cell": {"a": 4.335, "c": 21.322}, "sites": [["Ca", "3a", 0, 0, 0], ["Mg", "3b", 0, 0, 0.5], ["Te", "6c", 0, 0, 0.2436]], "relaxed_in": "r²SCAN+rVV10", "starting_structure": "a calculated one from the Alexandria database"}, "ground_state": {"method": "r²SCAN+rVV10", "program": "dft", "energy_above_hull_meV_per_atom": 34, "magnetic_order": "none"}, "notes_on_the_results": {"notes": ["HSE06's levels were calculated at every k-point. A rough fit to them, from r²SCAN's bands, served only to choose the first of those k-points.", "The bands have a gap of 2.10 eV, against a gap of 1.94 eV in r²SCAN with spin–orbit coupling.", "Within 0.3 eV of their bottom, the conduction bands have minima at the zone-boundary point k = (0, 0.5, 1) (3 valleys) and at the zone-boundary point k = (0, 0.5, 1) (3 valleys, 0.22 eV higher). Here k is in the reciprocal axes of the conventional cell. Valleys with a barrier of under 15 meV between them count as one. Where two bands cross, the interpolation can make the crossing look like a valley.", "The sums count the calculated bands' states within 1.2 eV of the band edges, with BoltzTraP2's limit on the Fermi function's argument (fd._FD_XMAX) set to 60. For the second set, our script finds the mean squared velocity at each energy in bins of 0.005 meV, on up to eight randomly shifted k-meshes.", "BoltzTraP2 interpolated the bands from 273 k-points that symmetry leaves distinct, and misses further points near the edges by about 1 meV. As a check, the sums were repeated with those further points in the interpolation, with other random shifts. That changes the given tables of Seebeck coefficients and conductivities by 1% or less, with a coefficient's size taken as at least 86 μV/K and at most 500.", "The undoped values hang on the gap, and the coefficient above all on the assumption that electrons and holes have the same relaxation time. At 900 K they hold only for a perfect crystal, since a real one's defects can outnumber so few carriers. At 300 and 600 K so few carriers cross the gap that they aren't given.", "The highest power factor is sought among the dopings of 10¹⁷ to 10²¹ per cm³ that give the coefficient the carriers' own sign, and leave the Fermi level within 0.5 eV of the gap. At 600 and 900 K it is still rising at one of those limits. At 300 and 600 K its coefficient is under 100 μV/K in size, so the carriers' own conduction of heat would leave a poor thermoelectric."]}, "run_times": {"this_property": ["r²SCAN single point, 2 runs (4 atoms): 5 s (108 k-points) and 7 s (392 k-points) on 4 vCPUs (AMD EPYC).", "r²SCAN single point with band energies, 2 runs (4 atoms, 108 k-points): 6 s (bands at 8 k-points) and 10 s (bands at 68 k-points) on 4 vCPUs (AMD EPYC).", "r²SCAN+SOC single point with band energies, 3 runs (4 atoms, 108 k-points): from 7 s (bands at 10 k-points) to 27 s (bands at 48 k-points) on 4 vCPUs, summing to 42 s.", "r²SCAN+SOC single point with band energies, 2 runs (4 atoms, 108 k-points): 10 s (bands at 173 k-points) and 11 s (bands at 138 k-points) on 16 vCPUs (AMD EPYC).", "Gaussian-process model of a hybrid's correction to the bands, 4 runs: 1 to 2 s each on 4 vCPUs (AMD EPYC), summing to 6 s.", "HSE06+SOC single point with band energies, 3 runs (4 atoms, 49 k-points, light settings): from 32 s (bands at 20 k-points) to 43 s (bands at 28 k-points) on 16 vCPUs (AMD EPYC), summing to 1.9 min.", "HSE06+SOC single point with band energies, 3 runs (4 atoms, 49 k-points, light settings): from 26 s (bands at 5 k-points) to 5.4 min (bands at 336 k-points) on 16 vCPUs (Intel Xeon), summing to 6.6 min.", "BoltzTraP2, band interpolation and Boltzmann transport, 2 runs (4 atoms, 6 bands): 14 s (313 irreducible k-points) and 15 s (273 irreducible k-points) on 4 vCPUs (Intel Xeon).", "BoltzTraP2, band interpolation and search for valleys (4 atoms, 6 bands, 273 irreducible k-points): 5 s on 4 vCPUs (Intel Xeon).", "Together these used 2.5 vCPU-hours."]}}